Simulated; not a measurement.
{"material": "HfO2 with Er on 6.25% of the cation sites and compensating vacancies on 1.56% of the O sites, as a (001) film at +2% biaxial strain", "series": ["HfO2 with 2 X on cation sites and 1 anion vacancy, in a cell of 32 formula units, as a (001) film at +2% strain: the element X changes", "Fluorite oxides with 2 Er on cation sites and 1 anion vacancy, in a cell of 32 formula units, as a (001) film at +2% strain: the host changes", "HfO2 with 2 Er on cation sites and 1 anion vacancy, in a cell of 32 formula units, as a (001) film: the strain changes"], "method": "Plane-wave PAW DFT in our DFT code, with static nuclei, in a neutral periodic cell of 32 formula units, Hf30Er2O63. Structures were searched with the learned potential PET-MAD, which also proposed the steps, and relaxed on r²SCAN+rVV10's forces at the k-point (¼, ¼, ¼). Values in r²SCAN, PBEsol and LDA are each relaxed again in that functional, on its own lattice, and HSE06's are single points on the r²SCAN+rVV10 structures. Energies, gaps and charges are taken on four k-points that include Γ, after a search for lower electronic states, which also tries spin in the main method, and in the others if the gap is narrow. A gap is between the last filled and the first empty level there, a defect's included. The smooth cutoff is centred at 570 eV, or 510 eV in HSE06. The film is a bulk cell with no surfaces, whose plane is held at this strain from the same composition's stress-free polar phase (positive is tensile). It can stretch and shear out of that plane. The polar phase's long axis is a, its polar and spacer layers alternate along b, and its polar axis is c. Space groups are those of the pure oxides. The starting state was tested for a plateau by relaxing its atoms further, towards 0.001 eV/Å, and then its cell if they moved, and any fall of over 0.5 meV per formula unit was kept. The reversed states and any minimum on a route weren't tested so. The cations are in one fixed quasi-random arrangement. The 4f shell of Er is held in the core. Coordinations are Hoppe's effective ones, with their weighted bond lengths. The dopants' and vacancies' sites aren't searched again in the reversed state, so it can differ in energy. Uniform reversal is a climbing elastic band on which the rows of anions along c are held in step, as is the ions' net shift along a and b. The atoms are otherwise free. A barrier is its top over the starting state. That top wasn't tested for a second unstable direction, so a lower way may lie beside it. The polarisation is half the charge that a reversal moves along c, by Berry phases. Those phases, and the images' and the reversed state's energies, are at (¼, ¼, ¼). The steepest slope is the field along c at which the band's own path would run downhill throughout. Nothing is relaxed in a field, so it only estimates the intrinsic coercive field. Real films switch by nuclei and moving walls, at lower fields. The free path holds no atoms, and its barrier depends on the cell's size. It was searched with PET-MAD, on which its way between the saddles rests. The other methods have only the saddle that is highest in the main one.", "known_errors": ["The checks against measurements give mean differences, for r²SCAN+rVV10 unless another method is named. Our marks were set beforehand. A value's is in brackets, and changes between compositions or stresses have to be within 50% of their size, with 80% going the right way.", "The polarisation by the tetragonal route, against spontaneous ones inferred from Y-doped HfO2 films: 12% off on 3 values (mark 20%). This met our marks.", "That polarisation, against √3 times the remanent one of (111) HfO2 films with Ce, Y or Zr: 2.1 times as large on 5 values (mark 20%); the changes are 46% off; 2 of 2 go the right way. This missed our marks. A remanent value counts only the part of a film that is polar and switches.", "The steepest slope of a uniform reversal's energy against its polarisation, on the route where it's least, against the coercive fields along c of (111) HfO2 films with Ce, Y or Zr: 7.7 times as large on 5 values (mark 50%). This missed our marks. Films switch by nuclei and moving walls.", "Barriers have no measured values. Other dopants weren't checked, nor the effects of vacancies or strain.", "VASP's r²SCAN+rVV10 differs by 4% on 22 barriers (of 74 meV per formula unit on average).", "In undoped crystals, on 24 barriers (of 106 meV per formula unit on average), the differences from the RPA are 5% for r²SCAN+rVV10, 7% for r²SCAN, 5% for PBEsol, 9% for LDA and 12% for HSE06.", "The free path is searched twice, the second time harder, and the lower sound one is kept. ", "Our DFT code warns that the Berry phases' mesh is coarse, but 2×2×4 k-points changed 15 polarisations by 0.3% at most.", "Another quasi-random arrangement of the dopants changed 48 uniform barriers by 11% on average, and 37 meV per formula unit at most."], "doubts": ["Some of these results are doubtful; see the notes after them."], "starting_state": {"r²SCAN+rVV10": {"a_b_c_A": [5.349, 5.132, 5.013], "angles_deg": [89.7, 90.0, 90.0], "volume_per_cation_site_A3": 34.4, "by_element": {"Er": {"coordination": 6.3, "bond_A": 2.263, "bader_charge_e": 2.21}, "Hf": {"coordination": 6.5, "bond_A": 2.14, "bader_charge_e": 2.73}, "O": {"coordination": 3.3, "bond_A": 2.145, "bader_charge_e": -1.37}}, "mean_anion_shifts_from_fluorite_A": {"tetragonal_along_a": 0.366, "polar_along_c": 0.253, "antipolar_along_c": 0.261}, "mean_stress_in_the_plane_GPa": 8.4}, "gap_eV": {"r²SCAN+rVV10": 3.81, "HSE06": 4.94}}, "uniform_reversal": {"by the tetragonal structure": {"motion": "The threefold oxygens go back through their fluorite sites, and the same layers end polar.", "barrier_meV_per_formula_unit": {"r²SCAN+rVV10": 58.8, "LDA": 60.6, "HSE06": 51.5}, "polarisation_uC_per_cm2": {"r²SCAN+rVV10": 42.6, "r²SCAN": 40.0, "PBEsol": 43.2, "LDA": 46.7}, "reversed_state's_energy_meV_per_formula_unit": {"r²SCAN+rVV10": 14.2, "r²SCAN": 14.0, "PBEsol": 12.7, "LDA": 12.8}, "no_field": "In r²SCAN+rVV10, r²SCAN, PBEsol and LDA the band takes another way, or is too irregular for one.", "r²SCAN+rVV10": {"tetragonal_minimum": "none, so the band may pass by other structures", "note": "A structure on the way lies below both polar states, so they're only metastable against it.", "anions'_mean_travel_against_the_cations_A": 0.499, "effective_charge_of_an_anion_over_that_travel_e": -1.86, "images": {"charge_switched_uC_per_cm2": [0.0, 4.9, 10.1, 15.5, 21.4, 27.5, 33.4, 40.2, 44.7, 42.9, 42.0, 41.8, 42.0, 42.7, 43.3, 43.7, 43.8, 45.2, 46.2, 44.6, 51.8, 60.6, 65.8, 71.4, 76.3, 81.2, 85.1], "energy_meV_per_formula_unit": [0.0, 6.1, 15.9, 20.9, 17.6, 6.6, -9.1, -35.0, -42.2, -22.1, 0.6, 21.5, 37.3, 47.3, 54.3, 58.0, 58.5, 50.3, 22.0, -6.9, 5.8, 26.6, 32.6, 33.0, 28.3, 19.9, 14.2], "largest_force_left_eV_per_A": 0.07}}, "top": {"r²SCAN+rVV10": {"a_b_c_A": [5.349, 5.132, 5.053], "angles_deg": [90.9, 94.0, 90.0], "volume_per_cation_site_A3": 34.58, "by_element": {"Er": {"coordination": 6.5, "bond_A": 2.264, "bader_charge_e": 2.21}, "Hf": {"coordination": 5.9, "bond_A": 2.112, "bader_charge_e": 2.73}, "O": {"coordination": 3.0, "bond_A": 2.121, "bader_charge_e": -1.37}}, "mean_anion_shifts_from_fluorite_A": {"tetragonal_along_a": 0.339, "polar_along_c": -0.006, "antipolar_along_c": -0.053}, "mean_stress_in_the_plane_GPa": 4.8}, "gap_eV": {"r²SCAN+rVV10": 4.32, "HSE06": 5.45}}}, "with the layers changing roles": {"motion": "The spacer layers turn polar as the polar ones turn into spacers. Halfway is the Pbcn structure, or the tetragonal one where the antipolar shift vanishes.", "barrier_meV_per_formula_unit": {"r²SCAN+rVV10": 21.4, "PBEsol": 17.5, "LDA": 28.8, "HSE06": 10.4}, "HSE06_along_the_band": {"about": "The r²SCAN+rVV10 top is image 4, where the start is 0. HSE06 was run on each inner image whose r²SCAN+rVV10 energy over the start is positive and exceeds 80% of HSE06's at that top, and its highest counts as its top. Its own path wasn't relaxed.", "energy_by_image_meV_per_formula_unit": {"2": 7.3, "3": 10.4, "4": 10.3, "11": 8.2, "the band's end": 9.0}}, "polarisation_uC_per_cm2": {"r²SCAN+rVV10": 42.2, "PBEsol": 42.4, "LDA": 46.3}, "steepest_slope_as_a_field_there_and_back_MV_per_cm": {"r²SCAN+rVV10": [28.4, 33.2], "PBEsol": [31.4, 35.4], "LDA": [34.1, 38.1]}, "reversed_state's_energy_meV_per_formula_unit": {"r²SCAN+rVV10": 8.7, "PBEsol": 8.9, "LDA": 10.7}, "antipolar_shift_near_halfway_A": {"r²SCAN+rVV10": 0.29, "PBEsol": 0.29, "LDA": 0.3}, "r²SCAN+rVV10": {"note": "A structure on the way lies below both polar states, so they're only metastable against it.", "anions'_mean_travel_against_the_cations_A": 0.495, "effective_charge_of_an_anion_over_that_travel_e": -1.86, "images": {"charge_switched_uC_per_cm2": [0.0, 3.4, 7.6, 12.5, 17.3, 28.1, 38.7, 44.0, 51.8, 63.0, 72.9, 78.4, 84.4], "energy_meV_per_formula_unit": [0.0, 4.8, 12.9, 18.8, 21.4, 7.5, -27.9, -61.3, -26.2, 2.2, 4.7, 12.4, 8.7], "largest_force_left_eV_per_A": 0.06}}, "top": {"r²SCAN+rVV10": {"a_b_c_A": [5.349, 5.132, 5.067], "angles_deg": [89.9, 93.4, 90.0], "volume_per_cation_site_A3": 34.71, "by_element": {"Er": {"coordination": 6.4, "bond_A": 2.266, "bader_charge_e": 2.21}, "Hf": {"coordination": 6.2, "bond_A": 2.116, "bader_charge_e": 2.73}, "O": {"coordination": 3.2, "bond_A": 2.124, "bader_charge_e": -1.37}}, "mean_anion_shifts_from_fluorite_A": {"tetragonal_along_a": 0.385, "polar_along_c": 0.153, "antipolar_along_c": 0.244}, "mean_stress_in_the_plane_GPa": 4.2}, "gap_eV": {"r²SCAN+rVV10": 3.88, "HSE06": 5.02}}}, "across the cation planes": {"motion": "The threefold oxygens go on through a plane of cations, by the Pbcm structure. That moves charge the opposite way to the other two routes.", "barrier_meV_per_formula_unit": {"r²SCAN+rVV10": 168.0, "r²SCAN": 186.2, "PBEsol": 168.5, "LDA": 158.0, "HSE06": 202.8}, "polarisation_uC_per_cm2": {"r²SCAN+rVV10": 69.7, "r²SCAN": 71.7, "PBEsol": 69.2, "LDA": 67.6}, "steepest_slope_as_a_field_there_and_back_MV_per_cm": {"r²SCAN+rVV10": [17.8, 17.1], "r²SCAN": [18.8, 18.4], "PBEsol": [17.9, 17.3], "LDA": [17.8, 17.1]}, "reversed_state's_energy_meV_per_formula_unit": {"r²SCAN+rVV10": 3.7, "r²SCAN": 3.8, "PBEsol": 3.4, "LDA": 3.2}, "r²SCAN+rVV10": {"anions'_mean_travel_against_the_cations_A": 0.729, "effective_charge_of_an_anion_over_that_travel_e": -2.09, "images": {"charge_switched_uC_per_cm2": [0.0, 8.0, 18.6, 32.5, 50.0, 69.3, 88.8, 106.5, 120.8, 131.4, 139.4], "energy_meV_per_formula_unit": [0.0, 9.8, 45.4, 96.5, 146.3, 167.9, 147.0, 97.1, 45.2, 12.7, 3.7], "largest_force_left_eV_per_A": 0.04}}, "top": {"r²SCAN+rVV10": {"a_b_c_A": [5.349, 5.132, 4.853], "angles_deg": [90.8, 89.9, 90.0], "volume_per_cation_site_A3": 33.3, "by_element": {"Er": {"coordination": 6.3, "bond_A": 2.278, "bader_charge_e": 2.2}, "Hf": {"coordination": 6.3, "bond_A": 2.139, "bader_charge_e": 2.72}, "O": {"coordination": 3.2, "bond_A": 2.135, "bader_charge_e": -1.36}}, "mean_anion_shifts_from_fluorite_A": {"tetragonal_along_a": 0.357, "polar_along_c": 0.596, "antipolar_along_c": 0.596}, "mean_stress_in_the_plane_GPa": 9.0}, "gap_eV": {"r²SCAN+rVV10": 3.52, "HSE06": 4.64}}}}, "easiest_uniform_route": {"r²SCAN+rVV10": "with the layers changing roles", "LDA": "with the layers changing roles", "HSE06": "with the layers changing roles"}, "lowest_free_path_found": {"search": "PET-MAD relaxed 14 paths, towards 3 reversed states. The one that was kept, by its r²SCAN+rVV10 top, began as the route with the layers changing roles, taken as a moving front. It has 2 high summits in PET-MAD, of which r²SCAN+rVV10 refined 1.", "barrier_meV_per_formula_unit": {"r²SCAN+rVV10": 8.9}, "note": "Its rows of oxygen are in step at its top, as at a saddle of uniform reversal, though a single atom can lead the motion there. That top is lower than the bands above found.", "PET-MAD": {"deepest_well_on_the_way_under_both_polar_states_meV_per_formula_unit": 75}, "r²SCAN+rVV10": {"barrier_eV_per_cell": 0.28, "rows_of_oxygen_at_the_top": {"under a fifth of the way": 0, "on their way": 16, "over four fifths of the way": 0}}, "top": {"r²SCAN+rVV10": {"a_b_c_A": [5.349, 5.132, 5.08], "angles_deg": [89.9, 95.1, 90.0], "volume_per_cation_site_A3": 34.73, "by_element": {"Er": {"coordination": 6.4, "bond_A": 2.242, "bader_charge_e": 2.2}, "Hf": {"coordination": 6.3, "bond_A": 2.12, "bader_charge_e": 2.73}, "O": {"coordination": 3.3, "bond_A": 2.13, "bader_charge_e": -1.37}}, "mean_anion_shifts_from_fluorite_A": {"tetragonal_along_a": 0.403, "polar_along_c": 0.115, "antipolar_along_c": 0.278}, "mean_stress_in_the_plane_GPa": 3.6}, "gap_eV": {"r²SCAN+rVV10": 4.05, "HSE06": 5.21}}}, "changes": {"from": "HfO2 with Er on 6.25% of the cation sites and compensating vacancies on 1.56% of the O sites, as a (001) film at 0% biaxial strain", "the barrier to uniform reversal by the tetragonal structure, in meV per formula unit": {"r²SCAN+rVV10": -11.8, "LDA": -2.7, "HSE06": -15.2, "methods_agree_on_the_sign": "yes among these, but there is no value in r²SCAN and PBEsol"}, "the barrier to uniform reversal with the layers changing roles, in meV per formula unit": "Not compared, as the two cases' bands pass by different structures halfway.", "the barrier to uniform reversal across the cation planes, in meV per formula unit": {"r²SCAN+rVV10": 0.9, "r²SCAN": 7.2, "PBEsol": 0.8, "LDA": -7.5, "HSE06": 8.2, "methods_agree_on_the_sign": "no"}, "the barrier on the lowest free path found, in meV per formula unit": {"r²SCAN+rVV10": -25.2, "note": "The other case's record lists a doubt on this. The two paths lead to different reversed states, by different routes, which the methods can rank differently. The two paths differ in kind, as only one has its rows in step at its top."}, "the polarisation that reverses by the tetragonal structure, in μC/cm²": {"r²SCAN+rVV10": -6.7, "r²SCAN": -7.6, "PBEsol": -6.5, "LDA": -5.3, "methods_agree_on_the_sign": "yes"}, "the polarisation that reverses across the cation planes, in μC/cm²": {"r²SCAN+rVV10": 2.4, "r²SCAN": 3.2, "PBEsol": 2.1, "LDA": 0.7, "methods_agree_on_the_sign": "yes"}}, "r²SCAN+rVV10_structure_at_the_top_with_the_layers_changing_roles": {"cell_A": [[10.697, 0.0, 0.0], [0.0, 10.265, 0.0], [-0.604, 0.023, 10.116]], "fractional_positions": {"Er": "0.0068 0.0099 0.0047; 0.2372 0.5048 0.2658", "Hf": "0.0250 0.0109 0.5015; 0.9828 0.2504 0.2575; 0.9787 0.2611 0.7679; 0.0119 0.5137 0.0044; 0.0205 0.5100 0.5006; 0.9860 0.7478 0.2557; 0.9785 0.7511 0.7591; 0.2322 0.0034 0.2618; 0.2297 0.9853 0.7644; 0.2534 0.2284 0.9839; 0.2748 0.2372 0.5039; 0.2289 0.4998 0.7594; 0.2605 0.7380 0.0052; 0.2712 0.7406 0.5019; 0.5092 0.0151 0.0032; 0.5292 0.0114 0.5076; 0.5034 0.2421 0.2648; 0.4836 0.2650 0.7702; 0.5106 0.5160 0.0032; 0.5180 0.5160 0.4958; 0.4842 0.7570 0.2611; 0.4788 0.7532 0.7619; 0.7392 0.0029 0.2541; 0.7351 0.9852 0.7719; 0.7592 0.2402 0.0020; 0.7775 0.2345 0.5054; 0.7310 0.5000 0.2598; 0.7282 0.4991 0.7564; 0.7619 0.7349 0.0025; 0.7731 0.7390 0.4970", "O": "0.1529 0.1429 0.1283; 0.1144 0.1432 0.3759; 0.1812 0.1098 0.6160; 0.1122 0.1408 0.8661; 0.0700 0.3968 0.1673; 0.1696 0.3951 0.4357; 0.0640 0.4054 0.6759; 0.1631 0.3966 0.9246; 0.1365 0.6447 0.1205; 0.1140 0.6408 0.3755; 0.1601 0.6274 0.6197; 0.1037 0.6324 0.8700; 0.0688 0.9057 0.1867; 0.1804 0.9027 0.4250; 0.0652 0.8995 0.6717; 0.1589 0.8856 0.9180; 0.3962 0.1499 0.1197; 0.3706 0.1116 0.3736; 0.4348 0.1457 0.6160; 0.3569 0.1092 0.8695; 0.4086 0.3637 0.3895; 0.3153 0.3482 0.6769; 0.4051 0.3568 0.9324; 0.3952 0.6206 0.1243; 0.3706 0.6246 0.3784; 0.4096 0.6229 0.6228; 0.3553 0.6145 0.8742; 0.3182 0.8556 0.1696; 0.4291 0.8561 0.4242; 0.3194 0.8482 0.6700; 0.4099 0.8578 0.9199; 0.6420 0.1393 0.1293; 0.6233 0.1385 0.3813; 0.6828 0.1087 0.6219; 0.6041 0.1374 0.8769; 0.5539 0.4051 0.1714; 0.6665 0.3927 0.4187; 0.5631 0.4039 0.6665; 0.6531 0.3933 0.9150; 0.6453 0.6301 0.1231; 0.6135 0.6401 0.3716; 0.6590 0.6251 0.6160; 0.6068 0.6395 0.8734; 0.5635 0.9117 0.1728; 0.6773 0.8967 0.4144; 0.5678 0.8992 0.6753; 0.6569 0.8968 0.9309; 0.8845 0.1220 0.1325; 0.8669 0.1039 0.3801; 0.9311 0.1391 0.6187; 0.8509 0.1199 0.8706; 0.8113 0.3524 0.1692; 0.9202 0.3522 0.4165; 0.8145 0.3510 0.6717; 0.9091 0.3558 0.9277; 0.8942 0.6180 0.1216; 0.8624 0.6075 0.3714; 0.9088 0.6225 0.6202; 0.8541 0.6082 0.8732; 0.8171 0.8465 0.1725; 0.9310 0.8450 0.4262; 0.8156 0.8463 0.6680; 0.8973 0.8507 0.9108"}}, "notes_on_the_results": {"doubts": ["In r²SCAN the band by the tetragonal structure falls into another phase, and has its top between two forms of that, so its top (48.8 meV per formula unit) isn't counted as this route's barrier.", "In PBEsol the band by the tetragonal structure falls into another phase, and has its top between two forms of that, so its top (50.7 meV per formula unit) isn't counted as this route's barrier.", "In r²SCAN, the reversed state of the route with the layers changing roles relaxed to a structure nearer to the monoclinic phase. It ended 0.09 Å rms from the pure monoclinic phase, with 0 atoms over 0.7 Å from its sites, and 10% of the way to the tetragonal phase.", "In r²SCAN+rVV10 the band with the layers changing roles passes through a structure 61 meV per formula unit below both polar states. The barrier that is given counts from the start, and the climb out of that structure is larger.", "The free path reaches the same state as the route with the layers changing roles over a lower top whose rows are also in step, so that band's barrier may be only an upper bound. The rest of the free path needn't be uniform, though.", "In PET-MAD the free path passes through a structure 75 meV per formula unit below both polar states. The barrier that is given counts from the start, and the climb out of that structure is larger.", "The structure found as the free path's top lies no higher than an end of its path in HSE06 (-2.2 meV per formula unit), so it's no top there, and isn't given as a barrier.", "r²SCAN+rVV10 found no saddle near the free path's top, which was only relaxed across PET-MAD's path, and wasn't relaxed in other functionals.", "The free path's top lies at 0.31 eV a cell in PET-MAD and 0.28 in r²SCAN+rVV10, where an atom has moved 0.76 Å from the path. So the search is a poor guide here, and it wasn't tested that this saddle still joins the two states."]}, "run_times": ["tighter r²SCAN+rVV10 relaxations of the phases in our DFT code, 5 runs (95 atoms): 89 to 138 s each on 8 vCPUs (AMD EPYC 9755, Intel Xeon).", "one route's r²SCAN+rVV10 relaxations and elastic bands in our DFT code, with starts and steps from PET-MAD, 3 runs (95 atoms): 858 to 3,516 s each on 8 vCPUs (AMD EPYC 9755).", "a search for paths with PET-MAD, and its r²SCAN+rVV10 saddles in our DFT code, 2 runs (95 atoms): 1,261 to 2,336 s each on 16 vCPUs (AMD EPYC 9755).", "r²SCAN+rVV10 single points in our DFT code, with a search for lower electronic states and Bader charges (95 atoms): 3,071 s on 8 vCPUs (AMD EPYC 9755).", "the phases, bands and saddle relaxed again in r²SCAN, in our DFT code, with steps from PET-MAD (95 atoms): 2,894 s on 8 vCPUs (AMD EPYC 9755).", "tighter r²SCAN relaxations of the phases in our DFT code (95 atoms): 337 s on 8 vCPUs (AMD EPYC 9755).", "r²SCAN single points in our DFT code, with a search for lower electronic states (95 atoms): 804 s on 8 vCPUs (AMD EPYC 9755).", "the phases, bands and saddle relaxed again in PBEsol, in our DFT code, with steps from PET-MAD (95 atoms): 2,261 s on 8 vCPUs (AMD EPYC 9755).", "tighter PBEsol relaxations of the phases in our DFT code (95 atoms): 193 s on 8 vCPUs (AMD EPYC 9755).", "PBEsol single points in our DFT code, with a search for lower electronic states (95 atoms): 587 s on 8 vCPUs (AMD EPYC 9755).", "the phases, bands and saddle relaxed again in LDA, in our DFT code, with steps from PET-MAD (95 atoms): 2,883 s on 8 vCPUs (AMD EPYC 9755).", "tighter LDA relaxations of the phases in our DFT code (95 atoms): 226 s on 8 vCPUs (AMD EPYC 9755).", "LDA single points in our DFT code, with a search for lower electronic states (95 atoms): 524 s on 8 vCPUs (AMD EPYC 9755).", "HSE06 single points in our DFT code, with a search for lower electronic states, 3 runs (95 atoms): 16 to 74 s each on one H100.", "r²SCAN+rVV10 single points in our DFT code, with a search for lower electronic states and Berry phases (95 atoms): 3,698 s on 8 vCPUs (AMD EPYC 9755).", "r²SCAN single points in our DFT code, with a search for lower electronic states and Berry phases (95 atoms): 3,250 s on 8 vCPUs (AMD EPYC 9755).", "PBEsol single points in our DFT code, with a search for lower electronic states and Berry phases (95 atoms): 2,985 s on 8 vCPUs (AMD EPYC 9755).", "LDA single points in our DFT code, with a search for lower electronic states and Berry phases (95 atoms): 2,487 s on 8 vCPUs (AMD EPYC 9755)."]}